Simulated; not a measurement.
{"formula": "RbLiMoO4", "space_group": "Cc", "property": "point defect", "of": {"defect": "interstitial Rb"}, "method": {"name": "HSE06 supercell at one k-point, with the atoms held where r²SCAN left them after a search in PBEsol, and corrected for its size", "program": "VASP 6.6.1, with our DFT code for the band gap and the permittivities, and pydefect 0.10.1 for the correction"}, "notes": ["Charges from +1 to −1 were calculated, in a supercell of 56 atoms whose images lie 11.2 Å apart. There, at one mean-value k-point, away from Γ, VASP relaxed six defect structures with PBEsol, and then, with r²SCAN, the best at each charge that the defect held. A relaxation stops, often at its first step in the second functional, once it is predicted to gain under 4 meV more in the first or 8 meV in the second, and that gain is counted. One that runs out of steps may have up to 50 meV left. The size correction (after Kumagai and Oba) uses a static permittivity of 4.9 to 5.7 by axis.", "Only its likeliest places were calculated, so a lower one may have been missed.", "The remaining notes are on the crystal's structure and ground state.", "In a wide-gap oxide of Ti, V, Nb, Ta, Mo or W, the gap in r²SCAN is typically 0 to 15% below the measured edge of absorption, by our tests."], "caution": "Some of these results are doubtful; see the notes after them.", "structure": {"cell": {"a": 9.717, "b": 5.668, "c": 10.034, "beta": 111.07}, "sites": [["Rb", "4a", 0, 0.2187, 0], ["Li", "4a", 0.1194, 0.2407, 0.3708], ["Mo", "4a", 0.2444, 0.2499, 0.7468], ["O", "4a", 0.1152, 0.0594, 0.7783], ["O", "4a", 0.2022, 0.4546, 0.2739], ["O", "4a", 0.236, 0.2118, 0.5693], ["O", "4a", 0.4243, 0.1851, 0.8661]], "relaxed_in": "r²SCAN", "starting_structure": "a calculated one from the Materials Project"}, "values": {"stable_charges": null, "transition_levels": null}, "ground_state": {"method": "r²SCAN", "program": "our DFT code", "energy_above_hull_meV_per_atom": 0, "magnetic_order": "none"}, "notes_on_the_results": {"notes": ["VASP then ran HSE06 on two of the defect's structures and on the perfect cell, with the atoms held. Those are the states that were stable in r²SCAN or might become so, and the hybrid hasn't tested any other charge. The valence-band top is the perfect cell's highest level, moved by r²SCAN's step from its k-point to the true top, and the gap of 6.1 eV is HSE06's by our DFT code.", "Its levels in HSE06 aren't settled, since not every run finished soundly.", "Counting from the valence-band top, the study from r²SCAN's energies, in the same gap, has (+1/0) at 5.33 eV. Not all of that study's levels are settled.", "These further numbers aren't settled. HSE06 has only a state at a charge of +1, and so no level."], "on_the_method": {"known_error": "This sort of defect wasn't checked systematically, but donors' levels deeper than 0.1 eV were 0.3 eV from measured ones on average, and anion vacancies' 0.5 eV."}}, "run_times": {"this_property": ["Our DFT code, r²SCAN single point (14 atoms, 32 k-points): 12 s on 4 vCPUs (Intel Xeon).", "Our DFT code, HSE06 single point with band energies (14 atoms, 24 k-points, bands at 2 k-points): 59 s on 16 vCPUs (Intel Xeon).", "Our DFT code, r²SCAN single point with band energies (14 atoms, 75 k-points, bands at 4 k-points): 20 s on 4 vCPUs (Intel Xeon).", "Our DFT code, r²SCAN DFPT Γ-point phonons, permittivity and Born charges with their ground state (14 atoms, 32 k-points, further k-points of its own for the field's response): 32 s on 16 vCPUs (AMD EPYC).", "pydefect, finite-size charge corrections, 7 runs: 2 to 3 s each on 4 vCPUs (AMD EPYC), summing to 16 s.", "Its runs, timed or not, include those on the perfect crystal, and the semilocal search for the defect's structures."]}}